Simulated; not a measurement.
{"series": "surface segregation, as the face changes (dopant: Si; its sublattice: cation sites; crystal: GaAs; cover: none)", "what_changes": "the face", "about": "These values are gathered from the members' own records, and the series may have further members that aren't given here. A pair of members is compared in the methods that have both. The methods disagree on it if two put it in opposite orders, each by more than any stated margin, and it's otherwise too close to tell if one is within that margin. Signs are counted likewise. A percentage is null where the mean size is within the margin. Agreement between methods doesn't show that they're right.", "quantities": [{"quantity": "the segregation energy from a deep layer to the lowest site in the outermost layer of the atoms that it replaces, with any cover left in place, in eV", "methods_and_checks": ["Plane-wave PAW DFT on slabs in the DFT code, with no zero-point terms. The structures were relaxed with r²SCAN+rVV10, and any other method is a single point on those. This sort of step missed our check against measurements. Against 6 measured segregation enthalpies on Si(001) and Ge(001), r²SCAN+rVV10 was off by 0.29 eV on average (53% of their mean size), and too low in 4. On the same structures the error was 0.30 eV (53%) in HSE06-D3(BJ), 0.26 eV (47%) in rev-vdW-DF2, 0.28 eV (51%) in RPBE. Of 9 differences over 0.3 eV between those cases, r²SCAN+rVV10 had the right sign in 8, and was off by 0.39 eV (72%) on average. The references are all one laboratory's, from growth that may not have reached equilibrium, and no compound was checked. RPBE has no dispersion term, so can put a state that dispersion binds, as it does a large adsorbed molecule, far too high. The methods' agreement is therefore also counted without it. "], "members": [{"member": "(001)-c(4×4)α", "note": "Its own record lists a doubt. Its deep reference's carrier is trapped far from the dopant, so the value depends on that depth.", "r²SCAN+rVV10": -0.42, "HSE06-D3(BJ)": -0.51, "rev-vdW-DF2": -0.24, "RPBE": -0.25}, {"member": "(001)-c(4×4)β", "note": "The program warned of one of its states in HSE06-D3(BJ).", "r²SCAN+rVV10": -0.82, "HSE06-D3(BJ)": -0.91, "rev-vdW-DF2": -0.67, "RPBE": -0.69}, {"member": "(001)-β2(2×4)", "note": "Its own record lists a doubt. Its deep reference's carrier is trapped far from the dopant, so the value depends on that depth.", "r²SCAN+rVV10": -0.29, "HSE06-D3(BJ)": -0.32, "rev-vdW-DF2": -0.22, "RPBE": -0.2}, {"member": "(110)", "note": "Its own record lists a doubt. On a finer k-mesh, r²SCAN+rVV10 gives -0.72 eV. The program warned of one of its states in HSE06-D3(BJ).", "r²SCAN+rVV10": -0.81, "HSE06-D3(BJ)": -0.88, "rev-vdW-DF2": -0.59, "RPBE": -0.63}, {"member": "(111)A-2×2", "note": "On a finer k-mesh, r²SCAN+rVV10 gives -0.34 eV.", "r²SCAN+rVV10": -0.4, "HSE06-D3(BJ)": -0.46, "rev-vdW-DF2": -0.17, "RPBE": -0.24}, {"member": "(111)B-2×2", "note": "Its own record lists a doubt. The program warned of one of its states in rev-vdW-DF2 and RPBE.", "r²SCAN+rVV10": -0.41, "HSE06-D3(BJ)": -0.5, "rev-vdW-DF2": -0.17, "RPBE": -0.24}], "agreement": {"margin": 0.03, "all methods but RPBE": {"on_each_member's_sign": {"agree": 6, "disagree": 0}, "on_each_pair's_order": {"agree": 8, "disagree": 2, "too_close_to_tell": 5}}, "all methods": {"on_each_member's_sign": {"agree": 6, "disagree": 0}, "on_each_pair's_order": {"agree": 8, "disagree": 2, "too_close_to_tell": 5}}, "HSE06-D3(BJ) against r²SCAN+rVV10": {"on_each_member's_sign": {"agree": 6, "disagree": 0}, "on_each_pair's_order": {"agree": 11, "disagree": 0, "too_close_to_tell": 4}, "mean_difference": -0.0717, "mean_absolute_difference_as_percent_of_the_mean_size": 13.7, "mean_absolute_difference_in_changes_between_members_as_percent_of_their_mean_size": 10.5}, "rev-vdW-DF2 against r²SCAN+rVV10": {"on_each_member's_sign": {"agree": 6, "disagree": 0}, "on_each_pair's_order": {"agree": 8, "disagree": 2, "too_close_to_tell": 5}, "mean_difference": 0.182, "mean_absolute_difference_as_percent_of_the_mean_size": 34.6, "mean_absolute_difference_in_changes_between_members_as_percent_of_their_mean_size": 29.0}, "RPBE against r²SCAN+rVV10": {"on_each_member's_sign": {"agree": 6, "disagree": 0}, "on_each_pair's_order": {"agree": 11, "disagree": 0, "too_close_to_tell": 4}, "mean_difference": 0.15, "mean_absolute_difference_as_percent_of_the_mean_size": 28.6, "mean_absolute_difference_in_changes_between_members_as_percent_of_their_mean_size": 14.9}}}, {"quantity": "the segregation energy from a deep layer to the lowest site in the second outermost layer of the atoms that it replaces, with any cover left in place, in eV", "methods_and_checks": ["Plane-wave PAW DFT on slabs in the DFT code, with no zero-point terms. The structures were relaxed with r²SCAN+rVV10, and any other method is a single point on those. This sort of step missed our check against measurements. Against 6 measured segregation enthalpies on Si(001) and Ge(001), r²SCAN+rVV10 was off by 0.29 eV on average (53% of their mean size), and too low in 4. On the same structures the error was 0.30 eV (53%) in HSE06-D3(BJ), 0.26 eV (47%) in rev-vdW-DF2, 0.28 eV (51%) in RPBE. Of 9 differences over 0.3 eV between those cases, r²SCAN+rVV10 had the right sign in 8, and was off by 0.39 eV (72%) on average. The references are all one laboratory's, from growth that may not have reached equilibrium, and no compound was checked. RPBE has no dispersion term, so can put a state that dispersion binds, as it does a large adsorbed molecule, far too high. The methods' agreement is therefore also counted without it. "], "members": [{"member": "(001)-c(4×4)α", "note": "Its own record lists a doubt. Its deep reference's carrier is trapped far from the dopant, so the value depends on that depth.", "r²SCAN+rVV10": -0.73, "HSE06-D3(BJ)": -0.79, "rev-vdW-DF2": -0.62, "RPBE": -0.65}, {"member": "(001)-c(4×4)β", "note": "The program warned of one of its states in HSE06-D3(BJ).", "r²SCAN+rVV10": -0.32, "HSE06-D3(BJ)": -0.37, "rev-vdW-DF2": -0.26, "RPBE": -0.26}, {"member": "(001)-β2(2×4)", "note": "Its own record lists a doubt. Its deep reference's carrier is trapped far from the dopant, so the value depends on that depth.", "r²SCAN+rVV10": -0.23, "HSE06-D3(BJ)": -0.24, "rev-vdW-DF2": -0.19, "RPBE": -0.19}, {"member": "(110)", "note": "Its own record lists a doubt. On a finer k-mesh, r²SCAN+rVV10 gives -0.39 eV. The program warned of one of its states in HSE06-D3(BJ).", "r²SCAN+rVV10": -0.47, "HSE06-D3(BJ)": -0.51, "rev-vdW-DF2": -0.38, "RPBE": -0.39}, {"member": "(111)A-2×2", "note": "On a finer k-mesh, r²SCAN+rVV10 gives -0.16 eV.", "r²SCAN+rVV10": -0.21, "HSE06-D3(BJ)": -0.24, "rev-vdW-DF2": -0.17, "RPBE": -0.18}, {"member": "(111)B-2×2", "note": "Its own record lists a doubt.", "r²SCAN+rVV10": -0.01, "HSE06-D3(BJ)": 0.0, "rev-vdW-DF2": 0.03, "RPBE": 0.01}], "agreement": {"margin": 0.03, "all methods but RPBE": {"on_each_member's_sign": {"agree": 5, "disagree": 0, "too_close_to_tell": 1}, "on_each_pair's_order": {"agree": 14, "disagree": 0, "too_close_to_tell": 1}}, "all methods": {"on_each_member's_sign": {"agree": 5, "disagree": 0, "too_close_to_tell": 1}, "on_each_pair's_order": {"agree": 14, "disagree": 0, "too_close_to_tell": 1}}, "HSE06-D3(BJ) against r²SCAN+rVV10": {"on_each_member's_sign": {"agree": 5, "disagree": 0, "too_close_to_tell": 1}, "on_each_pair's_order": {"agree": 14, "disagree": 0, "too_close_to_tell": 1}, "mean_difference": -0.03, "mean_absolute_difference_as_percent_of_the_mean_size": 10.2, "mean_absolute_difference_in_changes_between_members_as_percent_of_their_mean_size": 10.7}, "rev-vdW-DF2 against r²SCAN+rVV10": {"on_each_member's_sign": {"agree": 5, "disagree": 0, "too_close_to_tell": 1}, "on_each_pair's_order": {"agree": 14, "disagree": 0, "too_close_to_tell": 1}, "mean_difference": 0.0633, "mean_absolute_difference_as_percent_of_the_mean_size": 19.3, "mean_absolute_difference_in_changes_between_members_as_percent_of_their_mean_size": 11.6}, "RPBE against r²SCAN+rVV10": {"on_each_member's_sign": {"agree": 5, "disagree": 0, "too_close_to_tell": 1}, "on_each_pair's_order": {"agree": 14, "disagree": 0, "too_close_to_tell": 1}, "mean_difference": 0.0517, "mean_absolute_difference_as_percent_of_the_mean_size": 15.7, "mean_absolute_difference_in_changes_between_members_as_percent_of_their_mean_size": 10.5}}}]}